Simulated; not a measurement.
{"formula": "NiVAsO6", "space_group": "P-31c", "property": "band gap", "method": {"name": "HSE06, without phonons or spin–orbit coupling", "program": "dft", "known_error": "In our tests on 44 magnetic insulators of 3d metals, HSE06 missed the measured gap, mostly an edge of absorption, by 0.7 eV on average, and was usually too wide."}, "notes": ["Excitations within a partly filled d shell can absorb light far below this gap.", "The remaining notes are on the crystal's structure and ground state.", "r²SCAN+U can choose the wrong magnetic order, or give one to a crystal that really has none."], "values": {"band_gap_eV": 2.53, "gap_type": "indirect", "valence_top_at": "M", "conduction_bottom_at": "Γ", "least_direct_gap_eV": 2.77, "least_direct_gap_at": "M", "sizes_of_the_largest_moments_within_atomic_spheres_μB": {"Ni": 1.75}}, "structure": {"cell": {"a": 4.83, "c": 8.784}, "sites": [["Ni", "2b", 0, 0, 0], ["V", "2c", "1/3", "2/3", 0.25], ["As", "2d", "2/3", "1/3", 0.25], ["O", "12i", 0.007, 0.3633, 0.6356]], "relaxed_in": "r²SCAN+U (U = 2.4 eV on Ni and 1 eV on V)", "starting_structure": "a calculated one from the Alexandria database"}, "ground_state": {"method": "r²SCAN+U", "program": "dft", "energy_above_hull_meV_per_atom": 76, "band_gap_eV": 1.58, "magnetic_order": "antiferromagnetic"}, "run_times": {"this_property": ["HSE06 single point with band energies (18 atoms, 48 k-points, bands at 3 k-points, spin-polarised): 54 s on 16 vCPUs (AMD EPYC)."]}}